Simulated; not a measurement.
{"film": "amorphous silicon oxycarbide with 9% C and no H", "guest": "Ag", "method": "Plane-wave PAW DFT in our DFT code, at Γ, in fixed periodic cells with one added atom of the guest. Many starts were proposed by a learned potential, and r²SCAN found every structure here, with a cutoff of 330 eV, coarse grids and a held total spin. Energies are single points at those structures, with a free spin and the program's search for lower electronic states, in r²SCAN, r²SCAN+rVV10 and PBEsol at 570 eV, and in HSE06 and DD-PBE0 at 510 eV. (The cutoffs are smooth, and the program's warnings quote their upper ends, 10% higher.) Another method may prefer another site, spin or path than r²SCAN's. DD-PBE0 is PBE0 with 1/ε∞ of exact exchange, here 0.39. A full shell with a wide gap was tested for a magnetic state only in r²SCAN. There is no spin–orbit coupling, and no thermal or zero-point term. A cell's highest filled and lowest empty Kohn–Sham levels are given where they lie at the guest, shifted for its images, which can put them outside the gap.", "cells": "The film is modelled by 5 periodic cells, with no surface, which were chosen from 12 for a low energy and a wide gap. Each was built from chosen groups, with no dangling bond, by Wooten, Winer and Weaire's bond switching on our own rough springs, at a chosen 2.3 g/cm³, so its chemistry is assumed, and a deposited film has more defects. The learned potential PET-MAD-S 1.6 then relaxed each, with or without a brief anneal, and kept whichever of 50 or more local disturbances lowered it, and r²SCAN+rVV10 relaxed it to zero stress. This record uses 3 of them.", "check_against_measurements": "We found no measured energy of solution or charge level to check these against. Ten ions' bonds in silica, two silicate glasses and As₂Se₃ were a mean of 3.7% from those in X-ray absorption, and mostly too long, which missed our mark of 3%. The measured ions have compensating charges nearby, which these lack, and six are in a glass of another composition.", "known_errors": "Cells scatter by a median 0.14 eV, and in 10 trials another seed's first search moved the stablest energy by a mean of 0.15 eV (each about 6% of a typical one), and at worst by 0.65 eV. In cells four times as large, 9 energies at charge +1 moved by a mean of 0.02 eV (about 1%), 16 at +2 by 0.10 eV (2%), and 10 at higher charges by 0.25 eV (5%), and at worst by 0.53 eV. About a tenth of charged sites have a potential that is centred away from the guest, and can be further off. VASP's r²SCAN, at the same structures, differed from 21 energies of solution by a mean of 0.04 eV (1.5%). A search twice as hard found a site over 0.1 eV lower for 16 of 81 charges, and ended that much higher for 3. Real films have rarer and deeper sites, and other defects, than a few small cells do, and their density may differ.", "film_alone": {"atoms_in_a_cell": {"Si": 42, "C": 10, "O": 64}, "density_g_per_cm3": 2.38, "r²SCAN_permittivity_at_Γ_as_a_median_of_three_cells": {"static": 4.67, "optical": 2.57}, "gap_at_Γ_eV": {"r²SCAN": 5.34, "r²SCAN+rVV10": 5.29, "PBEsol": 4.69, "HSE06": 6.15, "DD-PBE0": 8.11}}, "definitions": "An energy of solution is that of moving one atom from its own crystal (fcc Ag, relaxed in each semilocal method on a dense mesh), or from the vacuum, to the lowest site found in a cell. Any electrons go to or from the middle of that method's gap. A real contact sets another Fermi level, and each eV higher adds the charge × 1 eV, so a negative energy needn't mean that the metal dissolves. A charge is the whole cell's, and needn't be the guest's oxidation state. Its images are corrected by Kumagai and Oba's scheme. Charges from −1 to +2 were tried. A learned potential relaxed over 100 starts in a cell, in its voids and its bonds, and at each charge r²SCAN relaxed the lowest few and some others. The guest replaces no atom, so a slow reaction with the film could end lower. A charge has values only if r²SCAN leaves no loose electron, hole or spin in the film in at least half of the cells, though the film's own bonds may take up or give a pair of electrons. A level under 0 or over the gap lies in a band. Two of the film's atoms count as bonded up to 0.33 Å over their covalent radii's sum, unless both are Si, Ge, B or P and they share two or more N, O or C neighbours. A bond is listed as broken or made only if their distance also changes by over 0.5 Å, and a metal's contacts with metals, Si or Ge aren't listed.", "stablest_charge_at_mid-gap": {"r²SCAN": "+1", "r²SCAN+rVV10": "+1", "PBEsol": "+1", "HSE06": "+1", "DD-PBE0": "+1"}, "its_mean_energy_of_solution_eV": {"from_its_crystal": {"r²SCAN": 1.76, "r²SCAN+rVV10": 1.69, "PBEsol": 2.03}, "from_the_free_atom": {"r²SCAN": -1.11, "r²SCAN+rVV10": -1.48, "PBEsol": -1.05, "HSE06": -0.81, "DD-PBE0": -1.03}}, "references'_moments_μB": {"the_free_atom": 1.0}, "mean_charge_levels_over_the_valence_edge_eV": {"r²SCAN": {"+1/−1": 3.17}, "r²SCAN+rVV10": {"+1/−1": 3.19}, "PBEsol": {"+1/−1": 2.83}, "HSE06": {"+1/−1": 3.76}, "DD-PBE0": {"+1/−1": 4.93}}, "methods_agree_on": {"the_stablest_charge": true, "the_sign_from_its_crystal": true, "the_sign_from_the_free_atom": true}, "by_charge": {"−1": {"mean_from_its_crystal_eV": {"r²SCAN": 2.76, "r²SCAN+rVV10": 2.78, "PBEsol": 3.0}, "mean_from_the_free_atom_eV": {"r²SCAN": -0.11, "r²SCAN+rVV10": -0.39, "PBEsol": -0.09, "HSE06": 0.57, "DD-PBE0": 0.73}, "r²SCAN_lowest_sites": {"cell 1": {"from_its_crystal_eV": 2.97, "charge_correction_in_that_eV": 0.33, "film's_bonds_changed": {"broken": {"Si–O": 1}}, "neighbours_Å": "O 2.17, Si 2.30, O 2.59", "guest's_Bader_charge_e": 0.1, "cell's_moment_μB": 0, "highest_filled_level": {"over_the_film's_valence_edge_eV": 3.2, "share_on_the_guest": 0.42}, "atoms_within_3.6_Å_of_the_guest_xyz": "O 1.84 1.06 0.44; Si -1.31 -0.20 1.88; O -0.96 1.58 -1.81; Si 2.29 0.63 1.88; O -2.14 2.50 0.28; O 1.21 0.51 3.13; O -0.86 -1.38 2.99; Si -1.32 2.98 -1.03; O -2.92 -0.50 1.81; Si -1.79 0.81 -2.98"}, "cell 2": {"from_its_crystal_eV": 3.07, "charge_correction_in_that_eV": 0.18, "film's_bonds_changed": {"broken": {"Si–C": 1}}, "neighbours_Å": "Si 2.36, O 2.41", "guest's_Bader_charge_e": 0.02, "cell's_moment_μB": 0, "atoms_within_3.6_Å_of_the_guest_xyz": "Si -1.03 1.63 -1.35; O 1.50 -1.53 -1.09; O -2.02 -2.04 -0.38; O -2.38 2.09 -0.52; O 2.71 1.74 -0.45; Si 1.48 -3.00 -0.39; C 0.43 2.80 -1.84; Si 1.78 -1.16 -2.66; Si 1.64 2.97 -0.35; O 1.91 0.44 -2.80; O 1.11 3.02 1.21; O -1.72 1.16 -2.80; O 1.78 -2.77 1.20"}, "cell 3": {"from_its_crystal_eV": 2.25, "charge_correction_in_that_eV": 0.18, "film's_bonds_changed": {"broken": {"Si–C": 1}}, "neighbours_Å": "O 2.33, Si 2.35", "guest's_Bader_charge_e": 0.1, "cell's_moment_μB": 0, "atoms_within_3.6_Å_of_the_guest_xyz": "O -0.04 -0.22 2.32; Si 0.05 -0.28 -2.33; O 2.41 -1.12 1.46; Si 1.21 -1.37 2.55; O -1.17 -1.40 -2.67; O 1.56 -0.35 -3.05; O -0.17 -3.48 -0.58; O -0.50 0.91 -3.40; O -2.57 -2.47 -0.48"}}}, "0": {"mean_from_its_crystal_eV": {"r²SCAN": 2.55, "r²SCAN+rVV10": 2.52, "PBEsol": 2.83}, "mean_from_the_free_atom_eV": {"r²SCAN": -0.33, "r²SCAN+rVV10": -0.65, "PBEsol": -0.26, "HSE06": 0.13, "DD-PBE0": 0.19}, "r²SCAN_lowest_sites": {"cell 1": {"from_its_crystal_eV": 2.61, "film's_bonds_changed": "none", "neighbours_Å": "none (the nearest is O at 3.07)", "guest's_Bader_charge_e": 0.12, "cell's_moment_μB": 1.0, "guest's_Hirshfeld_moment_μB": 0.7, "highest_filled_level": {"over_the_film's_valence_edge_eV": 3.37, "share_on_the_guest": 0.69}, "lowest_empty_level": {"over_the_film's_valence_edge_eV": 4.38, "share_on_the_guest": 0.59}, "atoms_within_3.6_Å_of_the_guest_xyz": "O -1.33 -0.01 2.77; O -2.76 1.33 -0.32; O 0.28 2.85 -1.17; O 1.91 2.52 0.85; O 2.94 0.32 1.94"}, "cell 2": {"from_its_crystal_eV": 2.63, "film's_bonds_changed": "none", "neighbours_Å": "none (the nearest is O at 3.14)", "guest's_Bader_charge_e": 0.1, "cell's_moment_μB": 1.0, "guest's_Hirshfeld_moment_μB": 0.73, "highest_filled_level": {"over_the_film's_valence_edge_eV": 3.01, "share_on_the_guest": 0.73}, "lowest_empty_level": {"over_the_film's_valence_edge_eV": 4.07, "share_on_the_guest": 0.66}, "atoms_within_3.6_Å_of_the_guest_xyz": "O -1.11 2.59 -1.39; O 0.81 -2.38 -2.03; O -0.97 -3.04 0.71; O -3.09 -1.02 -1.30"}, "cell 3": {"from_its_crystal_eV": 2.4, "film's_bonds_changed": {"broken": {"Si–C": 2}}, "neighbours_Å": "C 2.17, O 2.32, C 2.34, O 2.37", "guest's_Bader_charge_e": 0.63, "cell's_moment_μB": 1.0, "guest's_Hirshfeld_moment_μB": 0.24, "highest_filled_level": {"over_the_film's_valence_edge_eV": 1.63, "share_on_the_guest": 0.26}, "lowest_empty_level": {"over_the_film's_valence_edge_eV": 2.49, "share_on_the_guest": 0.24}, "atoms_within_3.6_Å_of_the_guest_xyz": "C 0.14 2.13 0.41; O -0.74 -2.12 0.58; C -2.33 -0.09 -0.22; O 1.70 -0.85 1.41; Si -0.28 1.93 2.19; Si -2.36 -1.79 0.41; O -1.31 1.79 -2.05; Si -2.26 0.44 -1.97; Si -1.14 2.78 -0.73; O 1.76 -2.47 -0.80; O 0.53 0.76 3.00; Si 2.17 -2.26 0.76; O -1.85 1.43 2.28; Si -2.88 1.21 1.01; Si 1.80 2.84 0.28; O -1.61 -0.76 -2.95; Si 1.80 -0.24 3.00"}}}, "+1": {"mean_from_its_crystal_eV": {"r²SCAN": 1.76, "r²SCAN+rVV10": 1.69, "PBEsol": 2.03}, "mean_from_the_free_atom_eV": {"r²SCAN": -1.11, "r²SCAN+rVV10": -1.48, "PBEsol": -1.05, "HSE06": -0.81, "DD-PBE0": -1.03}, "r²SCAN_lowest_sites": {"cell 1": {"from_its_crystal_eV": 1.62, "charge_correction_in_that_eV": 0.33, "film's_bonds_changed": "none", "neighbours_Å": "O 2.35, O 2.39, O 2.40", "guest's_Bader_charge_e": 0.77, "cell's_moment_μB": 0, "lowest_empty_level": {"over_the_film's_valence_edge_eV": 4.19, "share_on_the_guest": 0.44}, "atoms_within_3.6_Å_of_the_guest_xyz": "O -2.00 -1.21 -0.19; O 0.96 1.85 -1.17; O 2.10 -0.52 1.02; O 1.20 -2.57 -0.10; O -1.33 0.13 -2.56; O 2.14 -0.27 -2.12; O -2.74 1.20 -0.64; Si 1.67 1.23 -2.51; Si -3.26 -0.19 0.03; Si 2.60 -2.03 0.54; Si -2.00 -2.79 -0.55; O -0.91 -2.95 -1.71; Si -2.45 1.32 -2.23; O 2.67 2.00 1.32"}, "cell 2": {"from_its_crystal_eV": 1.94, "charge_correction_in_that_eV": 0.31, "film's_bonds_changed": "none", "neighbours_Å": "O 2.43, O 2.50, O 2.56, O 2.61, O 2.62", "guest's_Bader_charge_e": 0.77, "cell's_moment_μB": 0, "lowest_empty_level": {"over_the_film's_valence_edge_eV": 3.68, "share_on_the_guest": 0.48}, "atoms_within_3.6_Å_of_the_guest_xyz": "O 0.58 1.84 -1.48; O -0.63 -1.38 -1.98; O 2.01 -1.16 1.08; O -0.24 -2.59 0.26; O 1.09 0.97 2.18; O 2.00 -1.85 -1.37; O -0.98 2.99 0.23; O -1.43 1.52 2.40; Si -0.61 -2.88 -1.31; Si 2.33 -0.08 2.27; Si 2.17 1.66 -1.93; O 2.92 1.67 -0.49; Si -0.50 3.10 -1.33; Si -0.14 1.00 3.26; Si 2.95 -1.75 -0.08"}, "cell 3": {"from_its_crystal_eV": 1.73, "charge_correction_in_that_eV": 0.32, "film's_bonds_changed": "none", "neighbours_Å": "O 2.36, O 2.38, O 2.50, O 2.60", "guest's_Bader_charge_e": 0.75, "cell's_moment_μB": 0, "lowest_empty_level": {"over_the_film's_valence_edge_eV": 3.75, "share_on_the_guest": 0.36}, "atoms_within_3.6_Å_of_the_guest_xyz": "O 0.80 -2.05 0.87; O -0.58 0.81 -2.16; O 1.27 2.15 0.21; O -0.32 -0.47 2.53; O -2.68 -0.50 -0.21; Si 0.51 -1.89 2.47; O 1.36 -0.67 -2.81; Si -0.09 -0.19 -3.34; Si 0.20 3.37 -0.09; O 2.62 0.78 2.06; Si -1.45 2.20 -2.27; Si -2.76 -2.14 -0.33; Si 2.69 2.06 1.08"}}}}, "charges_with_no_value": {"+2": "In r²SCAN a hole lies in the film, or in a new bond between its anions, in most or all of the cells."}, "doubts": ["Some of these results are doubtful; see the notes after them."], "notes_on_the_results": {"doubts": ["At charge 0, the cells' sites rank quite differently in DD-PBE0 than in r²SCAN, so the mean there is probably too high, and its levels unsure."]}, "run_times": ["the guest's starting places, by geometry alone, 3 runs: 8 to 9 s each on 4 vCPUs (AMD EPYC 9755).", "relaxations with a learned potential, and not DFT, 24 runs (117 atoms): 4 to 29 s each on one shared H100.", "relaxations at each charge, in r²SCAN at the searches' cutoff, in our DFT code, 3 runs (117 atoms): 60 to 66 s each on one H100.", "single points in r²SCAN, then r²SCAN+rVV10, then PBEsol, with the search for lower states, in our DFT code, 12 runs (116 to 117 atoms): 46 to 416 s each on 8 vCPUs (AMD EPYC, AMD EPYC 9755).", "single points in HSE06, then DD-PBE0, with the search for lower states, in our DFT code, 3 runs (116 atoms): 15 to 24 s each on one H200.", "single points in HSE06, then DD-PBE0, with the search for lower states, in our DFT code, 9 runs (117 atoms): 15 to 41 s each on one H100.", "relaxations of the film with the guest taken out, in r²SCAN at the searches' cutoff, in our DFT code, 3 runs (116 atoms): 173 to 215 s each on 4 vCPUs (AMD EPYC 9755).", "single points in r²SCAN, with the search for lower states, in our DFT code (116 atoms): 153 s on 8 vCPUs (AMD EPYC 9755).", "the free atom in r²SCAN, in our DFT code (1 atoms): 19 s on 8 vCPUs (AMD EPYC).", "the free atom in r²SCAN+rVV10, in our DFT code (1 atoms): 20 s on 8 vCPUs (AMD EPYC).", "the free atom in PBEsol, in our DFT code (1 atoms): 10 s on 8 vCPUs (AMD EPYC).", "the free atom in HSE06, in our DFT code (1 atoms): 25 s on 8 vCPUs (AMD EPYC).", "the free atom in DD-PBE0, in our DFT code (1 atoms): 73 s on 8 vCPUs (AMD EPYC 9755).", "the guest's own crystal, relaxed in r²SCAN, in our DFT code (1 atoms): 9 s on 8 vCPUs (AMD EPYC).", "the guest's own crystal, relaxed in r²SCAN+rVV10, in our DFT code (1 atoms): 10 s on 8 vCPUs (AMD EPYC).", "the guest's own crystal, relaxed in PBEsol, in our DFT code (1 atoms): 7 s on 8 vCPUs (AMD EPYC)."]}